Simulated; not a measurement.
{"formula": "MnFeI4", "space_group": "P-42c", "property": "magnetic ground state among collinear orders", "method": {"name": "r²SCAN+U+rVV10 (U = 1.7 eV on Mn and 2.5 eV on Fe)", "program": "dft", "known_error": "On oxides and halides with a U in our tests, it told rightly whether a magnet has a net moment or is an antiferromagnet in 158 of 184, missed measured ordered moments by 0.3 μB on average, and gave an order to 10 of 11 that really have none. Its competing phases and elements may have used any of our builds. Put on one zero, their energies agreed within 0.13 meV per atom in nine of ten, but about one magnetic run in fifty ended in another state."}, "notes": ["The moments are spins alone, and a site's is that within a sphere whose radius is about 0.4 of its atom's shortest bond.", "The values with spin–orbit coupling rest on a further run, with no atom moved and the spins started along c. All the others leave it out.", "In our tests on five chlorides and bromides, the gap in r²SCAN with a U was up to 1.5 eV too narrow."], "caution": "Some of these results are doubtful; see the notes after them.", "structure": {"cell": {"a": 6.151, "c": 12.048}, "sites": [["Mn", "2b", 0.5, 0, 0.25], ["Fe", "2e", 0, 0, 0], ["I", "8n", 0.2624, 0.245, 0.6235]], "relaxed_in": "r²SCAN+U+rVV10 (U = 1.7 eV on Mn and 2.5 eV on Fe)", "starting_structure": "a calculated one from the Alexandria database"}, "values": {"magnetic_order": "ferrimagnetic", "kind_of_order_is_decided_in_this_method": true, "net_moment_μB_per_formula_unit": 1.0, "magnetisation_T": 0.051, "site_moments_μB": {"Mn": 4.51, "Fe": -3.58}, "with_spin_orbit": {"sizes_of_spin_moments_μB": {"Mn": 4.5, "Fe": 3.57}, "net_spin_moment_μB_per_formula_unit": 1.0}, "without_it_on_the_same_k_points": {"sizes_of_spin_moments_μB": {"Mn": 4.51, "Fe": 3.58}, "net_spin_moment_μB_per_formula_unit": 1.0}, "list_of_orders": [{"order": "the ground state's order (spins opposed in all of the Fe–Mn pairs at 4.32 Å, none of the Fe–Fe pairs at 6.05 Å and none of the Mn–Mn pairs at 7.45 Å)", "energy_meV_per_magnetic_atom": -34}, {"order": "spins opposed in half of the Fe–Mn pairs at 4.32 Å, none of the Fe–Fe pairs at 6.05 Å and half of the Mn–Mn pairs at 7.45 Å", "energy_meV_per_magnetic_atom": -17.8}, {"order": "spins opposed in half of the Fe–Mn pairs at 4.32 Å, all of the Fe–Fe pairs at 6.05 Å and all of the Mn–Mn pairs at 7.45 Å", "energy_meV_per_magnetic_atom": -17.6}, {"order": "parallel spins", "energy_meV_per_magnetic_atom": 0}]}, "ground_state": {"method": "r²SCAN+U+rVV10", "program": "dft", "energy_above_hull_meV_per_atom": 54}, "notes_on_the_results": {"notes": ["By their coarse meshes of k-points, the list's energies can be several meV off.", "Spins are opposed in all of the Fe–Mn pairs at 4.30 Å and in none of the Fe–Fe pairs at 6.02 Å.", "This is the lowest state found from eight collinear starts. The list's distances and energies, per Mn or Fe atom, are from rougher runs with fewer k-points, on the structure relaxed from parallel spins. With the two compared states relaxed and with the full k-points, this state lies 35 meV per Mn or Fe atom below parallel spins. The list leaves out further states, from −17.5 up.", "The electrons with a U may settle in several states, and this is the lowest that a search found in this cell."]}}